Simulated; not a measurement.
{"formula": "La8Mg", "space_group": "I4/mmm", "property": "plasma frequency and Fermi velocity", "method": {"name": "r²SCAN", "program": "The DFT code and BoltzTraP2 26.3.1", "known_error": "In our tests on 28 metals, its plasma frequencies missed the measured ones by 13% in the median and were mostly too high, most of all in the magnets Fe and FeSn, at 1.7 and 2.6 times the measured."}, "notes": ["BoltzTraP2 interpolated the bands from 1170 irreducible k-points. The sums over the Fermi surface are at 300 K, without spin–orbit coupling. The plasma frequency is Drude's, unscreened. All electrons are taken to have one mean free path λ, which isn't calculated. Correlations that make electrons heavier are left out."], "structure": {"cell": {"a": 11.113, "c": 5.178}, "sites": [["La", "8h", 0.3303, 0.3303, 0], ["La", "8i", 0.3213, 0, 0], ["Mg", "2a", 0, 0, 0]], "relaxed_in": "r²SCAN", "starting_structure": "a calculated one from the Alexandria database"}, "values": {"plasma_frequency_eV": 3.12, "rms_fermi_velocity_1e5_m_per_s": 3.06, "resistivity_times_mean_free_path_1e-16_ohm_m2": 16.7, "lowest_plasma_frequency_eV": 2.89, "highest_plasma_frequency_eV": 3.52, "resistivity_times_mean_free_path_along_best_axis_1e-16_ohm_m2": 12.8, "resistivity_times_mean_free_path_along_worst_axis_1e-16_ohm_m2": 19.6}, "ground_state": {"method": "r²SCAN", "program": "dft", "energy_above_hull_meV_per_atom": 39, "magnetic_order": "none"}, "notes_on_the_results": {"notes": ["The plasma frequency is 2.89 eV in the ab plane and 3.52 along c, with a root mean square of 3.12. On their own k-mesh, these sums have 1.41 states per eV and atom at the Fermi level.", "The resistivity times λ is 19.6 × 10⁻¹⁶ Ω m² in the ab plane and 12.8 along c, with a harmonic mean of 16.7.", "The remaining notes are on the crystal's structure and ground state.", "Another structure of this formula, one from Alexandria in space group I4/mmm too but with its atoms arranged differently, lies 14 meV per atom below the crystal."]}, "run_times": {"this_property": ["r²SCAN single point with band energies (9 atoms, 160 k-points, bands at 42 k-points): 37 s on 4 vCPUs (AMD EPYC).", "r²SCAN single point with band energies, 8 runs (9 atoms, 160 k-points): from 15 s (bands at 78 k-points) to 55 s (bands at 1,170 k-points) on 16 vCPUs (AMD EPYC), summing to 3.9 min.", "BoltzTraP2, band interpolation and Boltzmann transport, 5 runs (9 atoms): from 3 s (10 bands, 42 irreducible k-points) to 13 s (11 bands, 1,170 irreducible k-points) on 4 vCPUs (AMD EPYC), summing to 28 s.", "Together these used 66 vCPU-minutes."]}}